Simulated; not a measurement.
{"property": "capture of carriers at a defect's level", "host": "diamond", "formula": "C", "space_group": "Fd-3m", "defect": "B on a site of C next to O on a site of C", "symbol": "B_C–O_C", "level": "(-1/-2)", "series": ["Capture at the levels of B_C–O_C in diamond", "Capture at the (-1/-2) level of B_C in diamond, alone and with a neighbouring defect", "Capture at the (-1/-2) level of O_C in diamond, alone and with a neighbouring defect"], "method": "Every value is calculated by DFT, and not measured, in our plane-wave PAW DFT code. Each is under its method's name: the screened hybrid HSE06; DD-r²SCAN, which is r²SCAN with a share of 1/ε∞ = 0.173 of unscreened exact exchange; the middle-range hybrid HISS; or plain r²SCAN, whose gap is too narrow. The cell has 216 sites, on r²SCAN's lattice, with a shifted 2×2×2 k-mesh and smooth cutoffs centred on 510 eV (HSE06 and HISS) and 540 eV (DD-r²SCAN and r²SCAN). Each charge's start came from a search of many sites, shapes and spins in r²SCAN and HSE06, on an earlier build. HSE06 relaxed those starts. To find two states that a downhill path joins, one charge's structure is then given the other charge and relaxed. Each method relaxed both states at those spins, and followed each along the line through the minima, with closed shells kept unpolarised. Lower electronic states were searched for at both minima's structures, and not at the other points. The points take a looser SCF tolerance than the default, which moved a test's energy by under 0.2 meV. Where the carrier leaves its orbital on the defect, the difference of the two curves is extended as a straight line. Levels have Kumagai and Oba's correction (Phys. Rev. B 89, 195205), and count from that method's own band edges. Cross-sections follow Alkauskas, Yan and Van de Walle (Phys. Rev. B 90, 075202), on each method's anharmonic curves. All take HSE06's electron–phonon coupling with the bands within 26 meV of the edge, uncorrected for the cell's charge, and a point charge's Sommerfeld factor at HSE06's harmonic mean mass. That analysis is by our own code. There is no spin–orbit coupling, dispersion term, vibrational entropy or narrowing of the gap by vibrations.", "lab_check": {"result": "This kind missed most of the marks that were set before it was compared with measurements. Only its levels passed. The figures are HSE06's, mostly for Si, Ge and GaN, and no gate oxide or silicon nitride was checked.", "levels": "Passed in HSE06 and DD-r²SCAN, and missed in the other two. 55 of 57 were found, and missed by 0.13 eV on average (10% of the gap), and by up to 0.67. DD-r²SCAN's missed by 0.13, HISS's by 0.18 and r²SCAN's by 0.28. Differences within a host missed by 0.14 eV, which is 90% of their mean size, though those over 0.2 eV had the right sign in 93% of pairs. The only three in oxides (Ga₂O₃ and ZnO) were all about 0.4 eV too shallow (34 to 71% of their depth). HSE06's gaps of GaN and AlN are 8% too narrow, and the other hybrids' 5 to 16% too wide. Oxides' gaps may be further off.", "relaxation_energies": "Missed. 20 were too large by 0.17 eV on average (53% of the measured mean), as an offset and not a factor, and the other hybrids' were larger still. In GaN about 0.07 eV of that comes from how the measured ones are defined. Changes within a host were good to 28%, and those over 0.1 eV had the right sign in 96% of pairs. Ten phonon energies were 37% too low, largely as they leave out the ions beyond the cell.", "light": "Missed. All 16 energies were too low, by 0.45 eV on average (17%; DD-r²SCAN's missed by 12% and HISS's by 11%) and by up to 1.3 in ZnO, though changes over 0.2 eV within a host all had the right sign. Ten widths in GaN were within 11% on average, but their order was unreliable.", "cross_sections": "Missed badly. 30 of 44 got a value. The 16 that release under three times their relaxation energy were off by a median factor of 10, and by up to 10⁵. The other 14 were off by a median factor of about 6,000, and by up to 10¹⁰ or more, nearly all too low, as were all 7 at attractive centres.", "barriers": "Missed. The cross-sections' own had a value for only 11, which missed by 0.02 eV on average, or as much as their size. Of the 16 classical barriers on the curves, 8 were under 0.1 eV, and the rest were 0.12 to 2.3 eV. So a high barrier or a small cross-section here doesn't show that the real capture is slow."}, "known_error": "A random sample, of 69 levels of 25 defects, was repeated in HSE06 in a cell about twice as large, at one k-point. In gaps over 2 eV the levels moved by 0.3% of the gap on average, the relaxation energies by 1.5% of their mean and the barriers by 5% of theirs. In narrower gaps those were 1.3%, 7% and 27%, the last mostly in a few cases. Cross-sections typically moved under twofold, but at worst by over 10⁵ (in Ge). By the later, fuller set of those repeats, about one in nine distances between the minima, and one in seven Huang–Rhys factors, moved by 10% or more. Searching 26 crossings in all coordinates changed their barriers by about 20% of their mean, and lowered 5 by over 0.1 eV. In a small cell, VASP's HSE06 repeated 172 sums of the two relaxation energies to 0.3% of their mean in the wider gaps, and to 0.5% in the narrower. In one more it ended in another electronic state, and was 55% higher. A barrier that rests on an extended curve is rough. Searching 61 defects again, with three times the random moves, found a lower state at 7 of their 183 stable charges (4%).", "definitions": "Q is the mass-weighted distance along the straight line from the higher charge's minimum (x = 0) to the lower's (x = 1). A charge's relaxation energy is its energy at the other's structure above its own minimum. Its phonon energy is from the cell's curvature along Q about that minimum, and its Huang–Rhys factor counts the phonons in its relaxation. A barrier on the curves is the least classical energy at which the two states meet, with the carrier at its band's edge. Tunnelling or a crossing off the line can make a real activation energy far lower, and a repulsive centre's field adds to it. Marcus's is (released − λ)²/4λ, for the mean relaxation energy λ, where the two are within twofold. A capture is inverted if it releases more than the final charge's relaxation energy. Light's energies are vertical ones, between the level and that band's edge. They're given where they lie in the gap and both charges keep the carrier on the defect, and don't show that it glows. A width is at half height, for a Gaussian. It takes one vibration along the line for all those in the cell, and so is narrower than they would give wherever soft and stiff ones both take part. A cross-section is for direct capture by many phonons alone, into one final structure, and is the coefficient over √(3kT/m), with the density-of-states mass. It leaves out capture through excited or hydrogen-like states, other vibrations, Auger capture and light, so a real one can be far larger. The carrier is taken to be in its band, though many oxides trap holes by themselves. A host's atom between the sites, with an empty site beside it, has sometimes just swung aside by about 1 Å, with its bonds whole. A small v is a vacancy.", "notes_with_values_in_HSE06_unless_they_name_another_method": ["Some of these results are doubtful; see the notes after them."], "band_gap_eV": {"HSE06": 5.3, "DD-r²SCAN": 5.59, "HISS": 6.02, "r²SCAN": 4.36}, "level_above_valence_band_eV": {"HSE06": 4.99, "DD-r²SCAN": 5.21, "HISS": 5.56, "r²SCAN": 4.41}, "distance_between_the_minima_u½Å": {"HSE06": 0.63, "DD-r²SCAN": 0.67, "HISS": 0.73, "r²SCAN": 0.53}, "longest_move_of_an_atom_Å": {"HSE06": 0.14, "DD-r²SCAN": 0.15, "HISS": 0.17, "r²SCAN": 0.11}, "states": [{"charge": -1, "net_spin_μB": 0, "structure_in_HSE06": "One B lies on a 4-fold site of C, with 1 O at 1.47 Å and 3 C at 1.57 to 1.61 Å. One O lies 0.32 Å from a 4-fold site of C, with 1 C at 1.37 Å and 1 B at 1.47 Å. Those two atoms are 1.47 Å apart.", "relaxation_energy_eV": {"HSE06": 0.23, "DD-r²SCAN": 0.26, "HISS": 0.3, "r²SCAN": 0.18}, "phonon_energy_meV": {"HSE06": 71, "DD-r²SCAN": 72, "HISS": 71, "r²SCAN": 73}, "Huang_Rhys_factor": {"HSE06": 3.2, "DD-r²SCAN": 3.7, "HISS": 4.3, "r²SCAN": 2.4}}, {"charge": -2, "net_spin_μB": 1, "structure_in_HSE06": "One B lies on a 4-fold site of C, with 1 O at 1.44 Å and 3 C at 1.57 to 1.61 Å. One O lies 0.42 Å from a 4-fold site of C, with 1 C at 1.33 Å and 1 B at 1.44 Å. Those two atoms are 1.44 Å apart.", "relaxation_energy_eV": {"HISS": 0.29}, "phonon_energy_meV": {"HSE06": 66, "DD-r²SCAN": 67, "HISS": 68, "r²SCAN": 67}, "Huang_Rhys_factor": {"HSE06": 2.5, "DD-r²SCAN": 3.2, "HISS": 4.3, "r²SCAN": 1.9}}], "electron_capture": {"reaction": "B_C–O_C(-1) + e⁻ → B_C–O_C(-2)", "centre": "repulsive", "energy_released_eV": {"HSE06": 0.31, "DD-r²SCAN": 0.38, "HISS": 0.46, "r²SCAN": -0.05}, "barrier_rests_on_an_extended_curve_in": "HSE06, DD-r²SCAN and HISS", "barrier_on_the_curves_eV": {"HSE06": 0.03, "DD-r²SCAN": "0.0 to 0.1, by where the extension begins", "HISS": 0.03, "r²SCAN": 0.07}, "Marcus's_barrier_eV": {"HSE06": 0.02, "DD-r²SCAN": 0.02, "HISS": 0.02, "r²SCAN": 0.07}, "emitted_light_eV": {"HSE06": 0.14, "DD-r²SCAN": 0.16, "HISS": 0.16}, "absorbed_light_that_frees_the_carrier_eV": {"HSE06": 0.54, "DD-r²SCAN": 0.64, "HISS": 0.76, "r²SCAN": 0.13}, "doubts_on_the_cross_section": "The coupling was taken at a minimum beyond the stretch over which the curves follow one orbital, so it may be another orbital's.", "direct_multiphonon_cross_section_at_300_K_cm²": {"HSE06": 3e-19, "HISS": 2.3e-19, "r²SCAN": 2e-19}, "its_range_among_the_hybrids_in_decades": 0.1, "in_HSE06": {"coupling_eV_per_u½Å": 0.097, "coupling_taken_at": "B_C–O_C(-1)", "Sommerfeld_factor_at_300_K": 0.00065, "coefficient_at_300_K_cm³_per_s": 5.1e-12, "cross_section_cm²": {"150 K": 3.2e-20, "450 K": 8.8e-19}, "its_activation_energy_near_300_K_eV": 0.07}}, "hole_capture": {"reaction": "B_C–O_C(-2) + h⁺ → B_C–O_C(-1)", "centre": "attractive", "energy_released_eV": {"HSE06": 4.99, "DD-r²SCAN": 5.21, "HISS": 5.56, "r²SCAN": 4.41}, "barrier_on_the_curves_eV": {"HSE06": "over 2.5", "DD-r²SCAN": "over 2.5", "HISS": "over 2.5", "r²SCAN": "over 2.5"}, "Marcus's_barrier_eV": {"HSE06": "over 2.5", "DD-r²SCAN": "over 2.5", "HISS": "over 2.5", "r²SCAN": "over 2.5"}, "emitted_light_eV": {"HSE06": 4.76, "DD-r²SCAN": 4.95, "HISS": 5.26, "r²SCAN": 4.23}, "its_width_at_0_K_eV": {"HSE06": 0.3, "DD-r²SCAN": 0.32, "HISS": 0.33, "r²SCAN": 0.28}, "absorbed_light_that_frees_the_carrier_eV": {"HSE06": 5.15, "DD-r²SCAN": 5.43, "HISS": 5.86}, "doubts_on_the_cross_section": "In HSE06 the capture releases over three times its relaxation energy, where one vibration gives far too little, and other routes usually take over. The coupling was taken at a minimum beyond the stretch over which the curves follow one orbital, so it may be another orbital's. An attractive centre often captures much faster through its hydrogen-like states.", "direct_multiphonon_cross_section_at_300_K_cm²": {"HSE06": "under 1e-24", "DD-r²SCAN": "under 1e-24", "HISS": "under 1e-24", "r²SCAN": "under 1e-24"}, "in_HSE06": {"coupling_eV_per_u½Å": 0.13, "coupling_taken_at": "B_C–O_C(-1)", "Sommerfeld_factor_at_300_K": 32.0}}, "agreement_between_methods": {"the_level_lies": {"in the gap's upper half": "HSE06, DD-r²SCAN and HISS", "outside the gap": "r²SCAN"}, "the_lower_barrier_on_the_curves_is": {"the electron's": "HSE06, HISS and r²SCAN"}, "the_electron's_capture_is": {"inverted": "HSE06, DD-r²SCAN and HISS", "not inverted": "r²SCAN"}, "the_hole's_capture_is": {"inverted": "HSE06, DD-r²SCAN, HISS and r²SCAN"}, "range_of_λ_among_the_hybrids_as_percent_of_its_mean": 42}, "atoms_in_HSE06": {"orbital_that_takes_the_carrier": "By Löwdin's projections at x = 0.5 and one k-point, which can make like atoms differ, it has 62% on C5 (mostly p) and 9% on O1 (mostly p), and 6% on the half of the atoms that is furthest from the defect.", "bonds_and_near_distances_that_change_most_Å_from_-1_to_-2": ["B1–O1 1.469 → 1.435", "C1–O1 1.365 → 1.335", "C5–C9 1.476 → 1.453", "C5–C8 1.478 → 1.456", "C5–C7 1.486 → 1.470", "C10–C6 1.525 → 1.513"], "columns": "atom | place at x = 0, in Å from the defect's middle | move to x = 1, in Å | moments at x = 0 and 1, in μB", "nearest_atoms": ["B1 | 0.33 -0.47 0.47 | 0.01 0.01 0.00 | 0.00 0.01", "O1 | -0.33 0.47 -0.47 | 0.09 0.08 0.08 | 0.00 0.13", "C1 | 0.35 1.30 -1.30 | 0.02 0.01 0.01 | 0.00 0.01", "C2 | 1.19 -1.41 -0.44 | 0.00 0.00 0.00 | 0.00 0.00", "C3 | 1.19 0.44 1.41 | 0.01 0.00 0.01 | 0.00 0.00", "C4 | -0.66 -1.36 1.36 | 0.00 0.01 -0.01 | 0.00 0.00", "C5 | -1.68 -0.65 -1.44 | -0.01 0.00 0.01 | -0.49 0.07", "C6 | 1.19 2.20 -0.40 | 0.02 0.02 -0.01 | 0.00 0.00", "C7 | -0.65 -1.40 -2.20 | -0.02 0.01 0.01 | -0.03 0.00", "C8 | -2.43 0.38 -2.19 | 0.00 -0.02 0.01 | -0.03 0.00", "C9 | -2.43 -1.40 -0.41 | 0.00 0.00 -0.02 | -0.03 0.00", "C10 | 2.06 3.08 -1.29 | 0.01 0.01 0.00 | 0.00 0.00"]}, "curves_in_HSE06": {"columns": "x | Q in u½Å | the cell's energy in eV above its own minimum, of B_C–O_C(-1) | of B_C–O_C(-2). Brackets mark a point that the curve leaves out, as one charge's electrons are changing their state there or before it, and a dash one that wasn't obtained.", "points": ["-4.68 | -2.94 | 2.872 | (3.414)", "-2.53 | -1.59 | 1.137 | (1.598)", "-1.58 | -0.99 | 0.580 | (0.814)", "-0.77 | -0.48 | 0.144 | (0.378)", "0.00 | 0.00 | 0.000 | (0.163)", "0.25 | 0.16 | 0.015 | 0.102", "0.50 | 0.31 | 0.059 | 0.048", "0.75 | 0.47 | 0.131 | 0.013", "1.00 | 0.63 | 0.229 | 0.000", "1.84 | 1.16 | 0.744 | 0.148", "2.69 | 1.69 | 1.519 | 0.597", "3.60 | 2.26 | 2.601 | 1.399", "4.54 | 2.85 | 4.033 | 2.614"]}, "host_crystal": {"primitive_cell_Å": ["0.0000 1.7799 -1.7799", "-1.7799 -1.7799 0.0000", "0.0000 1.7799 1.7799"], "supercell_matrix": [[-3, 0, 3], [-3, 0, -3], [-3, -6, -3]], "nearest_image_Å": 10.7, "means_over_directions_in_r²SCAN": {"optical_permittivity": 5.78, "static_permittivity": 5.78}, "masses_of_one_band_and_valley_in_HSE06": {"electron": {"density_of_states": 0.48, "harmonic_mean": 0.37}, "hole": {"density_of_states": 0.61, "harmonic_mean": 0.33}}}, "notes_on_the_results": {"notes_with_values_in_HSE06_unless_they_name_another_method": ["In the search for starts B_C–O_C(-1) had another spin within 0.1 eV, so its spin is undecided.", "In r²SCAN the search's lowest B_C–O_C(-1) had a net spin of 2 μB, but that method's values here are at HSE06's spin.", "B_C–O_C(-1) has opposed moments, and may be a broken-symmetry stand-in for its true spin state.", "In HSE06 and r²SCAN B_C–O_C(-2) changes its electronic state on the way to the conduction band, probably as its remaining hole hops to the carrier's atom. Its curve is extended from before that change.", "In DD-r²SCAN the range of the electron's barrier includes an extension from a point at which two orbitals seem to mix, which tends to be too high.", "In DD-r²SCAN the curves leave out one or more points at or between the minima, from where the energy or slope breaks from their trend, so barriers beyond that are less sure.", "In r²SCAN the level lies outside the gap, so one of the two charges would give up its carrier to a band."]}, "run_times": ["HSE06 relaxation and search for lower electronic states in our DFT code, 3 runs (216 atoms): 34 to 37 s each on one H100.", "HSE06 in our DFT code: both charges' relaxations, the points of both curves, and the searches for lower electronic states (216 atoms): 314 s on one H100.", "HSE06 relaxation of the perfect supercell, and band edges in the primitive cell, in our DFT code (216 atoms): 13 s on one H100.", "HSE06 electron–phonon couplings with the band edges in our DFT code (216 atoms): 231 s on one H100.", "DD-r²SCAN in our DFT code: both charges' relaxations, the points of both curves, and the searches for lower electronic states (216 atoms): 412 s on one H100.", "DD-r²SCAN relaxation of the perfect supercell, and band edges in the primitive cell, in our DFT code (216 atoms): 15 s on one H100.", "HISS in our DFT code: both charges' relaxations, the points of both curves, and the searches for lower electronic states (216 atoms): 346 s on one H100.", "HISS relaxation of the perfect supercell, and band edges in the primitive cell, in our DFT code (216 atoms): 24 s on one H100.", "r²SCAN in our DFT code: both charges' relaxations, the points of both curves, and the searches for lower electronic states (216 atoms): 2,104 s on 32 vCPUs (AMD EPYC 9755).", "r²SCAN relaxation of the perfect supercell, and band edges in the primitive cell, in our DFT code (216 atoms): 38 s on 32 vCPUs (Intel Xeon)."]}